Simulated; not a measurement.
{"formula": "BiAlO3", "space_group": "Pcca", "property": "effective masses", "method": {"name": "r²SCAN without spin–orbit coupling or phonons, as the bare bands' conductivity masses, averaged over each edge's carriers at 300 K", "program": "The DFT code and BoltzTraP2 26.3.1", "known_error": "Without spin–orbit coupling, masses in compounds of Tl, Pb, Bi, Po or At can be far off, and in our tests on two lead chalcogenides were about four times the measured ones or more."}, "notes": ["A carrier's mass is the harmonic mean over directions.", "The distance to the next band is the least at one k-point, among the states within 0.1 eV of the edge.", "Spin–orbit coupling on its heavy atoms can change the masses markedly.", "Coordinates of k are in the reciprocal axes of the conventional cell.", "The remaining notes are on the crystal's structure and ground state.", "With spin–orbit coupling a gap in r²SCAN is usually too narrow, so it needn't be nearer the real one than the gap without."], "structure": {"cell": {"a": 5.335, "b": 5.052, "c": 9.905}, "sites": [["Bi", "4d", 0.25, 0, 0.1094], ["Al", "4e", 0.25, 0.5, 0.3536], ["O", "4c", 0, 0.3842, 0.25], ["O", "8f", 0.1091, 0.2356, 0.9443]], "relaxed_in": "r²SCAN", "starting_structure": "a guess, made by putting other elements into another crystal's structure, and relaxing or resizing it with learned potentials"}, "values": {"electron_mass_mₑ": 0.4, "electron_masses_by_direction_mₑ": {"along c": 0.39, "along b": 0.4, "along a": 0.42}, "electron_density_of_states_mass_mₑ": 0.39, "effective_density_of_conduction_states_at_300_K_per_cm3": 6.2e+18, "conduction_bottom_at": "zone-boundary point k = (0, 0.5, 0)", "distance_to_the_next_conduction_band_eV": 1.51, "hole_mass_mₑ": 1.3, "hole_masses_by_direction_mₑ": {"along b": 1.2, "along a": 1.2, "along c": 1.4}, "hole_density_of_states_mass_mₑ": 2.0, "effective_density_of_valence_states_at_300_K_per_cm3": 7.2e+19, "valence_top_at": "near k = (0.31, 0, 0)", "distance_to_the_next_valence_band_eV": 0.2}, "ground_state": {"method": "r²SCAN", "program": "dft", "energy_above_hull_meV_per_atom": 46, "magnetic_order": "none"}, "notes_on_the_results": {"notes": ["The remaining notes are on the crystal's structure and ground state.", "Without spin–orbit coupling, a wide gap in r²SCAN of an oxide of Bi is typically within about 10% of the measured edge of absorption."]}, "run_times": {"this_property": ["r²SCAN single point with band energies, 6 runs (20 atoms, 36 k-points): from 7 s (bands at 50 k-points) to 16 s (bands at 320 k-points) on 16 vCPUs (AMD EPYC), summing to 72 s.", "r²SCAN single point with band energies (20 atoms, 36 k-points, bands at 1 k-point): 6 s on 4 vCPUs (AMD EPYC).", "BoltzTraP2, band interpolation and Boltzmann transport (20 atoms, 5 bands, 648 irreducible k-points): 26 s on 4 vCPUs (AMD EPYC).", "Together these used 21 vCPU-minutes."]}}